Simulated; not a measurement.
{"formula": "BaSe3", "space_group": "Pc", "property": "Bader charges", "method": {"name": "r²SCAN+rVV10, with Bader's analysis of the density", "program": "our DFT code", "known_error": "In our tests on over 100 crystals, our DFT code's and VASP's mean charges of an element differed by 0.01 e in the median, and by about 0.3 e at most, in perchlorates, where our DFT code's match a calculation with all the electrons."}, "notes": ["Sites are numbered by element in the order of the structure's list, and are given only where an element's atoms differ by 0.05 e or more.", "A Bader charge is not an oxidation state: in a salt it's usually smaller, and in an alloy it also counts how the atoms share the space.", "Our own script averages the atoms' charges, and gives any maximum of the density on a bond between two like atoms of a non-metal or metalloid to those atoms."], "caution": "The crystal's structure or ground state is in some doubt; see the notes after the results.", "structure": {"cell": {"a": 5.429, "b": 7.577, "c": 7.882, "beta": 128.78}, "sites": [["Ba", "2a", 0, 0.2363, 0], ["Se", "2a", 0.0096, 0.2179, 0.5301], ["Se", "2a", 0.3996, 0.1053, 0.5078], ["Se", "2a", 0.6975, 0.4028, 0.2192]], "relaxed_in": "r²SCAN+rVV10", "starting_structure": "a calculated one from the Alexandria database"}, "values": {"mean_charges_e": {"Ba": 1.47, "Se": -0.49}, "charges_of_unlike_sites_e": {"Se1": -0.18, "Se2": -0.65, "Se3": -0.65}, "mean_basin_volumes_Å3": {"Ba": 27.6, "Se": 32.9}}, "ground_state": {"method": "r²SCAN+rVV10", "program": "our DFT code", "energy_above_hull_meV_per_atom": 60, "magnetic_order": "none"}, "notes_on_the_results": {"notes": ["The remaining notes are on the crystal's structure and ground state.", "The crystal lies 60 meV per atom above another structure of this formula, a measured one (COD 7221478) in space group P-42_1m.", "At its size, the gap in r²SCAN+rVV10 is typically 20 to 40% too narrow, by our tests, and can be under half the real one."]}, "run_times": {"this_property": ["Our DFT code, r²SCAN+rVV10 single point with Bader charges (8 atoms, 160 k-points): 45 s on 4 vCPUs (AMD EPYC)."]}}